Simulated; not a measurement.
{"formula": "KTlUCl6", "space_group": "P-31c", "property": "effective masses", "method": {"name": "r²SCAN+U without spin–orbit coupling or phonons, as the bare bands' conductivity masses, averaged over each edge's carriers at 300 K", "program": "The DFT code and BoltzTraP2 26.3.1"}, "notes": ["A carrier's mass is the harmonic mean over directions.", "The distance to the next band is the least at one k-point, among the states within 0.1 eV of the edge.", "A density-of-states mass is that of one band with both spins which would hold as many carriers.", "The moments are held in their order, which a real crystal may have lost at 300 K. Another order, even of nearly the same energy, can halve or double a heavy mass.", "These masses can depend strongly on the U, and with the same U two codes differed by a quarter in one of our tests. Real carriers in such a crystal may hop as small polarons, which are left out.", "In reality an actinide's 5f bands are much changed by spin–orbit coupling and by correlation, which are left out, so the figures for any edge that is made of them are only a rough guide.", "The remaining notes are on the crystal's structure and ground state.", "The ground state's moments on uranium are the spins alone, without the orbital moments that spin–orbit coupling brings. The real moments on uranium, and their order, may be quite different, or they may vanish.", "In our tests on UO₂, CeO₂ and CeF₃, the gap in r²SCAN+U was about 1 to 3 eV too narrow (against the measured gaps in Chen and Kaltsoyannis, J. Phys. Chem. C 126, 11426, 2022; Lukens et al., Chemical Science, 2023; and Itoh et al., Journal of Luminescence, 2009).", "With spin–orbit coupling a gap in r²SCAN+U is usually too narrow, so it needn't be nearer the real one than the gap without.", "r²SCAN+U can choose the wrong magnetic order, or give one to a crystal that really has none."], "caution": "Some of these results are doubtful; see the notes after them.", "values": {"electron_mass_mₑ": 36, "electron_masses_by_direction_mₑ": {"in the ab plane": 47, "along c": 25}, "electron_density_of_states_mass_mₑ": 15, "effective_density_of_conduction_states_at_300_K_per_cm3": 1.4e+21, "conduction_bottom_at": "M", "distance_to_the_next_conduction_band_of_its_spin_eV": 0.0, "distance_to_the_conduction_bottom_of_the_other_spin_eV": 0.93, "hole_mass_mₑ": 13, "hole_masses_by_direction_mₑ": {"in the ab plane": 14, "along c": 13}, "hole_density_of_states_mass_mₑ": 5.8, "effective_density_of_valence_states_at_300_K_per_cm3": 3.5e+20, "valence_top_at": "Γ", "distance_to_the_next_valence_band_of_its_spin_eV": 0.0, "distance_to_the_valence_top_of_the_other_spin_eV": 0.9}, "structure": {"cell": {"a": 7.672, "c": 12.493}, "sites": [["K", "2c", "1/3", "2/3", 0.25], ["Tl", "2b", 0, 0, 0], ["U", "2d", "2/3", "1/3", 0.25], ["Cl", "12i", 0.049, 0.387, 0.6288]], "relaxed_in": "r²SCAN+U (U = 1 eV on uranium)", "starting_structure": "a calculated one from the Alexandria database"}, "ground_state": {"method": "r²SCAN+U", "program": "dft", "energy_above_hull_meV_per_atom": 19, "magnetic_order": "ferromagnetic", "kind_of_order_is_decided_in_this_method": false}, "notes_on_the_results": {"notes": ["The gap of these bands, 1.83 eV, is well under HSE06's, 3.18, so their edges may be other states than the real ones, or have other shapes.", "The remaining notes are on the crystal's structure and ground state.", "The magnetic order is undecided, since the lowest states are too close to rank with confidence. The spins lie 7.7 Å or more apart and hardly couple, so they would be paramagnetic at all but the lowest temperatures.", "The gap depends on the order: in r²SCAN+U and on the same k-points, another state, with opposed spins and no net moment, has a gap that is 0.07 eV wider."], "on_the_method": {"known_error": "We have no test on magnets or on bands as narrow as its electrons' and holes', whose masses depend strongly on the functional and the U, and whose real carriers often hop as small polarons."}}, "run_times": {"this_property": ["r²SCAN+U single point with band energies, 5 runs (18 atoms, 75 k-points, spin-polarised): from 29 s (bands at 1 k-point) to 3.9 min (bands at 320 k-points) on 16 vCPUs (Intel Xeon), summing to 9.9 min.", "BoltzTraP2, band interpolation and Boltzmann transport (18 atoms, 8 bands, 59 irreducible k-points): 3 s on 4 vCPUs (Intel Xeon).", "Together these used 2.6 vCPU-hours."]}}